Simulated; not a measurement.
{"formula": "CsIn2AcI6", "space_group": "R3", "property": "Bader charges", "method": {"name": "r²SCAN+rVV10, with Bader's analysis of the density", "program": "our DFT code", "known_error": "In our tests on over 100 crystals, our DFT code's and VASP's mean charges of an element differed by 0.01 e in the median, and by about 0.3 e at most, in perchlorates, where our DFT code's match a calculation with all the electrons."}, "notes": ["A Bader charge is not an oxidation state: in a salt it's usually smaller, and in an alloy it also counts how the atoms share the space.", "Our own script averages the atoms' charges, and gives any maximum of the density on a bond between two like atoms of a non-metal or metalloid to those atoms.", "The values leave out spin–orbit coupling.", "The remaining notes are on the crystal's structure and ground state.", "The gap of a halide in r²SCAN+rVV10 is typically 25 to 35% too narrow, by our tests.", "With spin–orbit coupling a gap in r²SCAN+rVV10 is usually too narrow, so it needn't be nearer the real one than the gap without."], "caution": "The crystal's structure or ground state is in some doubt; see the notes after the results.", "values": {"mean_charges_e": {"Cs": 0.84, "In": 0.64, "Ac": 2.04, "I": -0.7}, "mean_basin_volumes_Å3": {"Cs": 41.2, "In": 32.8, "Ac": 27.7, "I": 56.2}}, "structure": {"cell": {"a": 8.793, "c": 22.488}, "sites": [["Cs", "3a", 0, 0, 0], ["In", "3a", 0, 0, 0.2088], ["In", "3a", 0, 0, 0.729], ["Ac", "3a", 0, 0, 0.5299], ["I", "9b", 0.0367, 0.3373, 0.1203], ["I", "9b", 0.0903, 0.7356, 0.2922]], "relaxed_in": "r²SCAN+rVV10", "starting_structure": "a calculated one from the Alexandria database"}, "ground_state": {"method": "r²SCAN+rVV10", "program": "our DFT code", "energy_above_hull_meV_per_atom": 98, "magnetic_order": "none"}, "notes_on_the_results": {"notes": ["The basins leave out 6% of the cell, where the density is under 0.001 electrons per bohr³.", "The remaining notes are on the crystal's structure and ground state.", "The crystal's relaxation moved far from the starting structure."]}, "run_times": {"this_property": ["Our DFT code, r²SCAN+rVV10 single point with Bader charges (10 atoms, 98 k-points): 3.5 min on 4 vCPUs (Intel Xeon)."]}}